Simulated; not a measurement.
{"formula": "In5P3S3", "space_group": "Pmm2", "property": "refractive index and optical absorption", "method": {"name": "r²SCAN+rVV10 by independent particles, moved to HSE06's gap, without excitons, local fields, phonons or spin–orbit coupling", "program": "dft", "known_error": "In our tests on 54 crystals with direct gaps over 1.2 eV, it missed the refractive index measured below the gap by 3% on average, while Abbe numbers were about a quarter too high, and absorption near the edge was often only half the measured."}, "notes": ["The onsets share the error of HSE06's gap. In our tests on 150 semiconductors to which it gave 1 to 4 eV, HSE06 missed the measured gap by 0.3 eV on average, and was up to about 1 eV too narrow in ionic ones.", "The remaining notes are on the crystal's structure and ground state.", "The gap in r²SCAN+rVV10 is typically 20 to 30% too narrow, by our tests."], "caution": "Some of these results are doubtful; see the notes after them.", "values": {"refractive_index_at_long_wavelengths": 2.64, "electronic_permittivity": 6.96, "refractive_index_at_589_nm": 2.96, "refractive_index_at_589_nm_by_polarisation": {"along a": 2.93, "along b": 2.99, "along c": 2.98}, "birefringence_at_long_wavelengths": 0.024, "birefringence_at_589_nm": 0.061, "abbe_number": null, "onset_of_direct_absorption_at_1_per_μm_eV": 2.02, "onset_above_band_gap_eV": 0.3, "onset_of_direct_absorption_at_10_per_μm_eV": 3.2, "direct_absorption_at_589_nm_per_μm": 1.3, "efficiency_of_an_ideal_solar_cell_0.5_μm_thick_by_direct_absorption_percent": 19.7}, "structure": {"cell": {"a": 4.084, "b": 12.206, "c": 5.789}, "sites": [["In", "1a", 0, 0, 0], ["In", "2g", 0, 0.3456, 0.0117], ["In", "2h", 0.5, 0.1722, 0.5046], ["P", "1c", 0.5, 0, 0.2577], ["P", "2g", 0, 0.174, 0.761], ["S", "1b", 0, 0.5, 0.7552], ["S", "2h", 0.5, 0.3451, 0.2736]], "relaxed_in": "r²SCAN+rVV10", "starting_structure": "a calculated one, made by putting other elements into a structure from the Materials Project or the Crystallography Open Database and relaxing it with the learned potential PET-OMat"}, "ground_state": {"method": "r²SCAN+rVV10", "program": "dft", "energy_above_hull_meV_per_atom": 42, "magnetic_order": "none"}, "notes_on_the_results": {"notes": ["Every transition is moved up by 0.59 eV, which makes the least direct gap 1.73 eV, as in HSE06. That is also its band gap.", "The transition across r²SCAN+rVV10's least direct gap, at Γ, is weak: its Kane energy 2|p|²/m is 0.35 eV, as a mean over polarisations (1.1 along a, 0.00 along b and 0.00 along c). The first transition at that point whose mean Kane energy is 1 eV or more lies 0.17 eV higher.", "Some polarisation reaches 1 per μm at 1.91 eV, and at 2.17 eV all of them do, a spread of 0.26 eV. By axis, it is first reached at 1.91 eV along a, 2.14 eV along b and 2.17 eV along c.", "Up to 9 eV, the mean ε₂, smoothed, has a peak of 15 at 5.7 eV.", "Light of 589 nm lies above the direct gap, so the index there is the real part of a complex one, which we haven't tested and which can change fast with the wavelength. The mean index rises by 0.1487 from 656 to 486 nm, for an Abbe number of 13.2, which doesn't count, since the crystal absorbs at or near those wavelengths.", "Sunlight (AM1.5G) offers 21.7 mA/cm² above the band gap of 1.73 eV, of which a film 500 nm thick on a mirror, with no reflection at its front, absorbs 15.1. With only the radiative loss of a perfect absorber with that gap, a film's efficiency would be 19.7%."]}, "run_times": {"this_property": ["HSE06 single point with band energies (11 atoms, 64 k-points, bands at 1 k-point): 30 s on 16 vCPUs (Intel Xeon).", "r²SCAN+rVV10 single point with independent-particle optics, 2 runs (11 atoms, 64 k-points): 31 s (1 k-point for the optics, 18 empty bands) and 3.8 min (53 empty bands) on 4 vCPUs (AMD EPYC).", "Together these used 25 vCPU-minutes."]}}